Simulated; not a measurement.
{"formula": "Cu8Si", "space_group": "I4/mmm", "property": "vacancy", "of": {"defect": "Cu vacancy", "site": ["Cu", "8h", 0.335, 0.335, 0], "charge": 0}, "method": {"name": "r²SCAN supercell, relaxed in a fixed cell", "program": "dft", "known_error": "In 25 pure metals the vacancy's energy was 0.3 eV from the measured one on average and up to 1.1 eV off; no alloy or metallic compound was checked, and of magnetic compounds only two oxides, whose O vacancies were 0.3 and 0.9 eV too high."}, "notes": ["It is in a supercell of 72 atoms that repeats every 10.5 Å.", "An element's sites are numbered in the order in which the structure lists them."], "caution": "Some of these results are doubtful; see the notes after them.", "structure": {"cell": {"a": 7.544, "c": 3.642}, "sites": [["Cu", "8h", 0.335, 0.335, 0], ["Cu", "8i", 0.3321, 0, 0], ["Si", "2a", 0, 0, 0]], "relaxed_in": "r²SCAN", "starting_structure": "a calculated one from the Alexandria database"}, "values": {"formation_energy_with_its_atom_put_in_its_element_eV": 0.82, "the_same_with_no_atom_moved_eV": 0.91, "element_as": "fcc Cu (space group Fm-3m)", "change_of_net_moment_muB": 0.0}, "ground_state": {"method": "r²SCAN", "program": "dft", "energy_above_hull_meV_per_atom": 16, "magnetic_order": "none"}, "notes_on_the_results": {"notes": ["Of the sites that DFT relaxed, the cheapest is Cu1.", "Relaxing moves the nearest atoms: 10 Cu by up to 0.14 Å inwards; 2 Si by 0.01 Å outwards.", "A learned potential (PET-OMat) gave DFT its first guesses, and found no other low minimum by pushing the atoms around this vacancy. Also relaxed: Cu2, 0.34 eV higher (its largest move is Cu's 0.05 Å). That comparison is only on the relaxation's coarser k-points.", "The crystal lies above a mixture that has elemental Cu, so Cu's chemical potential in it may be above the element's, which would raise the energy by as much."]}, "run_times": {"this_property": ["The learned potential PET-OMat, relaxations of a supercell with a vacancy (71 atoms, 2 defect positions): 47 s on 16 vCPUs (AMD EPYC).", "r²SCAN relaxation in a fixed cell, 3 runs (3×3×3 k-mesh, 4 steps): from 58 s (72 atoms) to 79 s (71 atoms) on 16 vCPUs (AMD EPYC), summing to 3.5 min.", "r²SCAN single point, 7 runs (71 atoms): from 42 s (3×3×3 k-mesh) to 2.3 min (192 k-points) on 16 vCPUs (AMD EPYC), summing to 11 min.", "r²SCAN single point, 2 runs (9 atoms): 24 s (1,536 k-points) and 26 s (216 k-points) on 4 vCPUs (AMD EPYC).", "Together these used 4.1 vCPU-hours.", "Its runs, timed or not, include those on the perfect crystal, but not any shared ones behind its element's energy."]}}